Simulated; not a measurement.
{"material": "amorphous Hf₇₇Al₂₃ oxide", "family": "amorphous high-κ oxides", "design": {"base": "Hf", "second": "Al", "second_percent": 23, "third": null, "third_percent": 0, "fourth": null, "fourth_percent": 0, "nitrogen": 0}, "nominal_atomic_percent": {"Al": 7.97, "Hf": 26.69, "O": 65.34}, "method": "One cell of this glass, which learned potentials quenched from the melt and DFT then relaxed. One cell's values scatter about the glass's. Springs kept the hot anions from pairing. So fast a quench leaves more disorder than a real glass has, and the composition may really crystallise or unmix. VASP then calculated the cells in r²SCAN+rVV10 at one k-point, without spin. A cell counts as relaxed if no force is over 0.15 eV/Å. A learned potential proposes how the ions follow a strain or a field, and directions in which it slides are pinned. That can leave one cell's modulus a fifth too high. The moduli are Voigt's averages, an upper bound. Neighbours are counted within 1.32 times the cation's usual distance to its three nearest anions, and their means are over the cations. The mean bond length averages each kind of bond's median. The formation energy is from the elements' crystals and molecules, whose runs had their own cutoff and k-meshes, with no correction. The electrons' responses are plain r²SCAN's. The spectrum is of independent electrons on a finer mesh, with the empty bands raised by HSE06's shift. Tauc's line is fitted where α is 30,000 to 200,000 per cm, and no gap is given where it ends well below the cells' lowest transitions. The index is at 633 nm, from ε∞ in a finite field, with that spectrum's dispersion.", "check_against_measurements": {"summary": "Against measurements on dense films and bulk glasses of oxides and oxynitrides, this method's mean error, and its root-mean-square error in a change, were: density 1% low and 5% (45 cases); Young's modulus 18% low and 21% (29 cases); index 1% high and 3% (34 cases); dielectric constant κ 3% low and 37% (76 cases); Tauc gap 13% low and 23% (31 cases, and 1 with no value). Over amorphous materials of all sorts, they were 1% high and 2% for 50 bond lengths, and 1% high and 13% for 53 coordination numbers. No formation energy or thermal conductivity was compared.", "properties": {"density": {"bar": "met", "least_change_taken_as_resolved": "12%"}, "Young's modulus": {"bar": "missed, with an error in a change of 21% (23% among films), against a bar of 11% and 64% for predicting no change", "least_change_taken_as_resolved": "26%"}, "refractive index": {"bar": "missed, with an error in a change of 4.1% among films, against a bar of 3.5% and 19% for predicting no change", "least_change_taken_as_resolved": "7%"}, "dielectric constant κ": {"bar": "missed, with an error in a change of 37% (45% among films), against a bar of 15% and 90% for predicting no change", "least_change_taken_as_resolved": "57%"}, "Tauc gap": {"bar": "missed, with an error in a change of 23%, against a bar of 9% and 39% for predicting no change", "least_change_taken_as_resolved": "26%"}, "mean bond length": {"bar": "missed, with an error in a change of 2.7% among films, against a bar of 2% and 22% for predicting no change", "least_change_taken_as_resolved": "4%"}, "mean coordination number": {"bar": "missed, with an error in a change of 13% (15% among films), against a bar of 10% and 69% for predicting no change", "least_change_taken_as_resolved": "17%"}}}, "atoms_in_the_cell": {"Al": 8, "Hf": 27, "O": 66}, "density_g_per_cm3": 8.498, "youngs_modulus_gpa": 150.32, "mean_coordination": 6.029, "mean_bond_length_angstrom": 2.064, "formation_energy_ev_per_atom": -3.616, "static_dielectric_constant": 16.677, "refractive_index": 2.032, "tauc_gap_ev": 5.48, "bulk_modulus_gpa": 135.194, "shear_modulus_gpa": 57.169, "electronic_dielectric_constant": 4.017, "hse06_gap_between_levels_at_gamma_ev": 5.318, "failures": [], "structure_from_the_learned_potential": {"cubic_cell_side_angstrom": 10.613, "positions_angstrom": {"Al": [[0.378, 4.123, 9.399], [3.606, 7.213, 0.901], [7.466, 1.123, 7.004], [4.328, 0.53, 7.675], [5.004, 1.593, 3.837], [5.648, 3.366, 6.623], [10.174, 0.852, 8.76], [3.089, 4.319, 7.539]], "Hf": [[4.056, 7.518, 6.903], [5.363, 4.508, 9.989], [1.974, 0.179, 2.774], [9.348, 3.692, 6.22], [6.894, 9.015, 4.94], [2.003, 2.962, 4.553], [5.705, 9.79, 2.145], [1.363, 10.136, 6.686], [2.926, 4.56, 1.627], [9.828, 1.047, 4.265], [6.844, 3.528, 2.879], [2.068, 1.979, 9.914], [8.926, 8.776, 7.619], [4.892, 1.511, 0.407], [8.043, 0.237, 10.607], [9.478, 6.804, 5.138], [10.078, 3.122, 1.625], [7.25, 5.864, 7.338], [10.369, 6.228, 0.821], [0.791, 6.807, 7.665], [6.797, 6.704, 2.176], [8.191, 3.335, 9.459], [9.411, 8.807, 2.538], [2.081, 7.041, 3.51], [5.764, 8.616, 9.478], [4.497, 5.148, 4.404], [1.189, 9.367, 10.278]], "O": [[1.883, 3.508, 8.508], [5.941, 1.827, 2.227], [0.238, 8.486, 8.727], [1.746, 0.538, 0.726], [5.205, 8.441, 5.712], [5.429, 7.852, 0.779], [6.41, 5.38, 3.661], [3.857, 1.157, 9.292], [2.491, 8.889, 3.019], [8.728, 9.979, 4.263], [5.84, 8.193, 3.217], [8.113, 7.552, 3.697], [7.346, 3.613, 7.306], [0.314, 2.645, 5.503], [10.419, 8.212, 6.228], [10.083, 4.934, 2.351], [0.647, 5.891, 9.527], [5.821, 0.025, 4.021], [5.702, 1.541, 7.068], [7.13, 5.115, 9.289], [5.962, 10.441, 0.007], [3.724, 3.125, 0.3], [6.26, 2.668, 10.06], [8.28, 5.195, 5.532], [7.441, 10.02, 6.713], [8.709, 2.69, 3.211], [0.081, 7.428, 3.595], [4.359, 3.759, 2.869], [0.816, 2.202, 2.961], [0.999, 0.128, 4.782], [8.521, 1.841, 5.773], [2.975, 0.638, 6.614], [5.822, 2.942, 4.749], [9.857, 10.394, 10.157], [1.798, 6.383, 1.507], [3.886, 5.654, 0.083], [8.28, 1.334, 8.655], [3.236, 1.48, 3.9], [4.626, 9.441, 8.116], [3.956, 6.365, 2.554], [7.68, 9.066, 9.289], [0.212, 5.525, 6.071], [2.95, 8.438, 10.451], [7.766, 7.632, 6.213], [3.299, 6.662, 5.093], [5.634, 6.985, 8.295], [5.529, 5.28, 6.199], [8.539, 7.09, 1.256], [4.676, 3.891, 8.179], [9.718, 3.922, 8.109], [6.555, 4.756, 1.246], [2.726, 5.999, 7.667], [10.014, 0.002, 7.221], [0.135, 8.296, 0.992], [10.608, 2.292, 9.696], [1.314, 3.661, 0.616], [9.508, 4.429, 10.589], [8.468, 2.121, 0.631], [3.405, 3.753, 5.855], [1.364, 0.354, 8.742], [7.751, 9.8, 1.7], [2.242, 8.376, 7.002], [10.477, 10.529, 2.528], [2.124, 4.727, 3.608], [9.073, 6.693, 7.954], [4.017, 0.185, 1.778]]}}, "structure_relaxed_by_dft": {"cubic_cell_side_angstrom": 10.598, "positions_angstrom": {"Al": [[0.378, 4.116, 9.393], [3.603, 7.204, 0.909], [7.436, 1.116, 6.994], [4.302, 0.53, 7.656], [5.001, 1.596, 3.838], [5.635, 3.366, 6.614], [10.152, 0.854, 8.737], [3.087, 4.299, 7.537]], "Hf": [[4.047, 7.488, 6.903], [5.377, 4.529, 9.966], [1.978, 0.19, 2.77], [9.311, 3.678, 6.208], [6.879, 8.997, 4.936], [1.99, 2.934, 4.577], [5.704, 9.811, 2.153], [1.343, 10.108, 6.673], [2.936, 4.542, 1.614], [9.794, 1.041, 4.267], [6.811, 3.534, 2.853], [2.057, 1.972, 9.901], [8.91, 8.77, 7.617], [4.886, 1.523, 0.396], [8.028, 0.223, 10.584], [9.461, 6.799, 5.128], [10.068, 3.106, 1.64], [7.238, 5.862, 7.326], [10.359, 6.218, 0.828], [0.79, 6.79, 7.646], [6.779, 6.71, 2.183], [8.194, 3.322, 9.453], [9.407, 8.8, 2.54], [2.08, 7.02, 3.506], [5.728, 8.61, 9.472], [4.483, 5.13, 4.396], [1.191, 9.354, 10.25]], "O": [[1.873, 3.499, 8.495], [5.957, 1.784, 2.226], [0.247, 8.485, 8.687], [1.726, 0.528, 0.72], [5.204, 8.389, 5.704], [5.424, 7.833, 0.782], [6.407, 5.376, 3.654], [3.85, 1.16, 9.271], [2.472, 8.871, 2.993], [8.727, 9.942, 4.269], [5.828, 8.205, 3.211], [8.09, 7.544, 3.696], [7.336, 3.609, 7.293], [0.286, 2.624, 5.502], [10.409, 8.212, 6.207], [10.08, 4.926, 2.367], [0.647, 5.886, 9.516], [5.813, 0.033, 4.046], [5.68, 1.541, 7.065], [7.15, 5.109, 9.268], [5.945, 10.428, 10.596], [3.706, 3.119, 0.29], [6.259, 2.682, 10.058], [8.26, 5.194, 5.522], [7.416, 10.001, 6.713], [8.697, 2.687, 3.214], [0.08, 7.424, 3.583], [4.428, 3.756, 2.819], [0.847, 2.21, 2.958], [1.0, 0.135, 4.764], [8.473, 1.834, 5.758], [2.948, 0.65, 6.597], [5.804, 2.951, 4.748], [9.838, 10.366, 10.118], [1.799, 6.364, 1.509], [3.883, 5.645, 0.09], [8.255, 1.33, 8.636], [3.237, 1.491, 3.897], [4.605, 9.425, 8.09], [3.958, 6.359, 2.555], [7.651, 9.04, 9.275], [0.218, 5.517, 6.045], [2.96, 8.422, 10.425], [7.763, 7.626, 6.218], [3.283, 6.645, 5.09], [5.618, 6.957, 8.309], [5.518, 5.286, 6.188], [8.538, 7.08, 1.268], [4.682, 3.893, 8.166], [9.707, 3.919, 8.095], [6.558, 4.766, 1.229], [2.722, 5.978, 7.659], [9.987, 0.015, 7.194], [0.143, 8.296, 0.986], [10.578, 2.288, 9.681], [1.313, 3.654, 0.611], [9.508, 4.416, 10.59], [8.464, 2.104, 0.635], [3.408, 3.739, 5.858], [1.355, 0.354, 8.72], [7.744, 9.783, 1.699], [2.241, 8.358, 6.986], [10.441, 10.549, 2.516], [2.192, 4.693, 3.613], [9.083, 6.68, 7.927], [3.998, 0.212, 1.785]]}}, "run_times": ["melt and quench on the learned potential PET-MAD-S 1.6 (with VASP's single points, to correct its pressure), 6 runs (98 to 101 atoms): 4,718 to 7,841 s each on 4 vCPUs (AMD EPYC).", "r²SCAN+rVV10 relaxation in VASP, 6 runs (98 to 101 atoms): 284 to 434 s each on 16 vCPUs (AMD EPYC, Intel Xeon).", "r²SCAN response to a field in VASP, 4 runs (101 atoms): 758 to 2,336 s each on 16 vCPUs (AMD EPYC, Intel Xeon).", "r²SCAN+rVV10 force constants in VASP, 4 runs (101 atoms): 535 to 995 s each on 16 vCPUs (AMD EPYC, Intel Xeon).", "r²SCAN+rVV10 elastic constants in VASP, 6 runs (98 to 101 atoms): 769 to 1,351 s each on 16 vCPUs (AMD EPYC, Intel Xeon).", "HSE06 levels in VASP, 4 runs (101 atoms): 175 to 377 s each on 16 vCPUs (AMD EPYC, Intel Xeon).", "r²SCAN optical spectrum in VASP, 4 runs (101 atoms): 574 to 747 s each on 16 vCPUs (AMD EPYC, Intel Xeon)."]}